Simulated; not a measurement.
{"series": "ZrO2 with n Y on cation sites, n Ga on cation sites and n anion vacancies, in a cell of 32 formula units, stress-free", "what_changes": "the number n", "about": "These values are gathered from the members' own records, and the series may have further members that aren't given here. A pair of members is compared in the methods that have both. The methods disagree on it if two put it in opposite orders, each by more than any stated margin, and it's otherwise too close to tell if one is within that margin. Signs are counted likewise. A percentage is null where the mean size is within the margin. Agreement between methods doesn't show that they're right.", "quantities": [{"quantity": "the monoclinic (P2₁/c) phase's energy over the polar phase's, in meV per formula unit", "methods_and_checks": ["DFT, from structures that the learned potential PET-MAD proposed. Each semilocal functional has its own relaxations, and any other method is a single point on those of r²SCAN+rVV10. The nearest checks against measurements follow, for r²SCAN+rVV10. The tetragonal phase's energy over the monoclinic's at 0 K, against the heats of that change in hot HfO2 and ZrO2: 28% too high on 2 values (mark 30%); the change is 98% off. This missed our marks. Whether the dopants with which one lab found a high remanent polarisation (Y, La, Sr, Ba, Nd, Sm and Er) favour polar over monoclinic HfO2, at 6.25%, more than those with a low one (Al, Ga, In, Mg, Co and Ni): 42 of 42 pairs go the right way. This met our marks. The order within either group wasn't tested. Which way HfO2's phases move with more Y, Sr, Ba, Mg or Ce, against experiment: 5 of 6 go the right way. This met our marks. The wrong one is Mg's."], "members": [{"member": "n = 0 (Zr32O64)", "r²SCAN+rVV10": -34.2, "r²SCAN": -50.4, "PBEsol": -52.7, "LDA": -39.5, "HSE06": -62.7, "RPA@r²SCAN": -39.3}, {"member": "n = 1 (Zr30YGaO63)", "r²SCAN+rVV10": -27.9, "r²SCAN": -44.0, "PBEsol": -45.8, "LDA": -31.7, "HSE06": -56.8}, {"member": "n = 2 (Zr28Y2Ga2O62)", "note": "The polar phase isn't kept in LDA.", "r²SCAN": -33.5, "PBEsol": -34.3, "HSE06": -45.4}]}, {"quantity": "the tetragonal (P4₂/nmc) phase's energy over the polar phase's, in meV per formula unit", "methods_and_checks": ["DFT, from structures that the learned potential PET-MAD proposed. Each semilocal functional has its own relaxations, and any other method is a single point on those of r²SCAN+rVV10. The nearest checks against measurements follow, for r²SCAN+rVV10. The tetragonal phase's energy over the monoclinic's at 0 K, against the heats of that change in hot HfO2 and ZrO2: 28% too high on 2 values (mark 30%); the change is 98% off. This missed our marks. Whether the dopants with which one lab found a high remanent polarisation (Y, La, Sr, Ba, Nd, Sm and Er) favour polar over monoclinic HfO2, at 6.25%, more than those with a low one (Al, Ga, In, Mg, Co and Ni): 42 of 42 pairs go the right way. This met our marks. The order within either group wasn't tested. Which way HfO2's phases move with more Y, Sr, Ba, Mg or Ce, against experiment: 5 of 6 go the right way. This met our marks. The wrong one is Mg's."], "members": [{"member": "n = 0 (Zr32O64)", "r²SCAN+rVV10": 26.8, "r²SCAN": 30.4, "PBEsol": 26.0, "LDA": 10.1, "HSE06": 31.7, "RPA@r²SCAN": 24.3}, {"member": "n = 1 (Zr30YGaO63)", "r²SCAN+rVV10": -7.0, "r²SCAN": -2.1, "PBEsol": -5.4, "LDA": -22.1, "HSE06": -0.3}, {"member": "n = 2 (Zr28Y2Ga2O62)", "note": "The polar phase isn't kept in LDA.", "r²SCAN": -24.3, "PBEsol": -29.5, "HSE06": -22.5}]}, {"quantity": "the polar phase's gap, in eV", "methods_and_checks": ["DFT, from structures that the learned potential PET-MAD proposed. Each semilocal functional has its own relaxations, and any other method is a single point on those of r²SCAN+rVV10. The gap counts a defect's level. The nearest checks against measurements follow. The HSE06 gap, against a film of Hf0.5Zr0.5O2: 6% too high on 1 value (mark 10%). This met our marks."], "members": [{"member": "n = 0 (Zr32O64)", "r²SCAN+rVV10": 4.4, "r²SCAN": 4.4, "PBEsol": 3.87, "LDA": 3.9, "HSE06": 5.52, "G₀W₀@r²SCAN": 5.76}, {"member": "n = 1 (Zr30YGaO63)", "r²SCAN+rVV10": 3.98, "r²SCAN": 4.01, "PBEsol": 3.54, "LDA": 3.55, "HSE06": 5.09}, {"member": "n = 2 (Zr28Y2Ga2O62)", "note": "The polar phase isn't kept in LDA.", "r²SCAN+rVV10": 4.02, "r²SCAN": 4.05, "PBEsol": 3.56, "HSE06": 5.13}], "agreement": {"margin": 0.03, "all methods": {"on_each_member's_sign": {"agree": 3, "disagree": 0}, "on_each_pair's_order": {"agree": 2, "disagree": 0, "too_close_to_tell": 1}}, "r²SCAN against r²SCAN+rVV10": {"on_each_member's_sign": {"agree": 3, "disagree": 0}, "on_each_pair's_order": {"agree": 3, "disagree": 0}, "mean_difference": 0.02, "mean_absolute_difference_as_percent_of_the_mean_size": 0.5, "mean_absolute_difference_in_changes_between_members_as_percent_of_their_mean_size": 7.1}, "PBEsol against r²SCAN+rVV10": {"on_each_member's_sign": {"agree": 3, "disagree": 0}, "on_each_pair's_order": {"agree": 2, "disagree": 0, "too_close_to_tell": 1}, "mean_difference": -0.477, "mean_absolute_difference_as_percent_of_the_mean_size": 11.5, "mean_absolute_difference_in_changes_between_members_as_percent_of_their_mean_size": 21.4}, "HSE06 against r²SCAN+rVV10": {"on_each_member's_sign": {"agree": 3, "disagree": 0}, "on_each_pair's_order": {"agree": 3, "disagree": 0}, "mean_difference": 1.11, "mean_absolute_difference_as_percent_of_the_mean_size": 26.9, "mean_absolute_difference_in_changes_between_members_as_percent_of_their_mean_size": 2.4}, "LDA against r²SCAN+rVV10": {"on_each_member's_sign": {"agree": 2, "disagree": 0}, "on_each_pair's_order": {"agree": 1, "disagree": 0}, "mean_difference": -0.465, "mean_absolute_difference_as_percent_of_the_mean_size": 11.1, "mean_absolute_difference_in_changes_between_members_as_percent_of_their_mean_size": 16.7}}}, {"quantity": "the barrier to uniform reversal by the tetragonal structure, in meV per formula unit", "methods_and_checks": ["DFT, from structures that the learned potential PET-MAD proposed. Each semilocal functional has its own relaxations, and any other method is a single point on those of r²SCAN+rVV10. A barrier is its top over the starting state, so it leaves out the larger climb from any lower structure on the way. Barriers have no measured values. The nearest checks against measurements follow, for r²SCAN+rVV10. The steepest slope of a uniform reversal's energy against its polarisation, on the route where it's least, against the coercive fields along c of (111) HfO2 films with Ce, Y or Zr: 7.7 times as large on 5 values (mark 50%). This missed our marks. Films switch by nuclei and moving walls."], "members": [{"member": "n = 0 (Zr32O64)", "r²SCAN+rVV10": 42.2, "r²SCAN": 40.8, "PBEsol": 41.5, "LDA": 39.0, "HSE06": 41.1, "RPA@r²SCAN": 45.6}, {"member": "n = 1 (Zr30YGaO63)", "note": "Its own record lists a doubt. In PBEsol the band by the tetragonal structure settled on another way than in r²SCAN+rVV10, so its top (25.7 meV per formula unit) isn't counted as this route's barrier. In LDA the band by the tetragonal structure settled on another way than in r²SCAN+rVV10, so its top (22.2 meV per formula unit) isn't counted as this route's barrier.", "r²SCAN+rVV10": 23.9, "r²SCAN": 23.7, "HSE06": 23.9}, {"member": "n = 2 (Zr28Y2Ga2O62)", "note": "No value, as the reversed state relaxed to a structure nearer to the tetragonal phase."}], "agreement": {"margin": 2.0, "all methods": {"on_each_member's_sign": {"agree": 2, "disagree": 0}, "on_each_pair's_order": {"agree": 1, "disagree": 0}}, "r²SCAN against r²SCAN+rVV10": {"on_each_member's_sign": {"agree": 2, "disagree": 0}, "on_each_pair's_order": {"agree": 1, "disagree": 0}, "mean_difference": -0.8, "mean_absolute_difference_as_percent_of_the_mean_size": 2.4, "mean_absolute_difference_in_changes_between_members_as_percent_of_their_mean_size": 6.6}, "HSE06 against r²SCAN+rVV10": {"on_each_member's_sign": {"agree": 2, "disagree": 0}, "on_each_pair's_order": {"agree": 1, "disagree": 0}, "mean_difference": -0.55, "mean_absolute_difference_as_percent_of_the_mean_size": 1.7, "mean_absolute_difference_in_changes_between_members_as_percent_of_their_mean_size": 6.0}}}, {"quantity": "the barrier to uniform reversal across the cation planes, in meV per formula unit", "methods_and_checks": ["DFT, from structures that the learned potential PET-MAD proposed. Each semilocal functional has its own relaxations, and any other method is a single point on those of r²SCAN+rVV10. A barrier is its top over the starting state, so it leaves out the larger climb from any lower structure on the way. Barriers have no measured values. The nearest checks against measurements follow, for r²SCAN+rVV10. The steepest slope of a uniform reversal's energy against its polarisation, on the route where it's least, against the coercive fields along c of (111) HfO2 films with Ce, Y or Zr: 7.7 times as large on 5 values (mark 50%). This missed our marks. Films switch by nuclei and moving walls."], "members": [{"member": "n = 0 (Zr32O64)", "r²SCAN+rVV10": 129.1, "r²SCAN": 142.4, "PBEsol": 134.8, "LDA": 130.7, "HSE06": 163.8, "RPA@r²SCAN": 144.0}, {"member": "n = 1 (Zr30YGaO63)", "r²SCAN+rVV10": 118.8, "r²SCAN": 131.2, "PBEsol": 121.9, "LDA": 118.3, "HSE06": 150.5}, {"member": "n = 2 (Zr28Y2Ga2O62)", "note": "The polar phase isn't kept in LDA.", "r²SCAN+rVV10": 134.7, "r²SCAN": 148.9, "PBEsol": 135.7, "HSE06": 167.4}], "agreement": {"margin": 2.0, "all methods": {"on_each_member's_sign": {"agree": 3, "disagree": 0}, "on_each_pair's_order": {"agree": 2, "disagree": 0, "too_close_to_tell": 1}}, "r²SCAN against r²SCAN+rVV10": {"on_each_member's_sign": {"agree": 3, "disagree": 0}, "on_each_pair's_order": {"agree": 3, "disagree": 0}, "mean_difference": 13.3, "mean_absolute_difference_as_percent_of_the_mean_size": 10.4, "mean_absolute_difference_in_changes_between_members_as_percent_of_their_mean_size": 11.3}, "PBEsol against r²SCAN+rVV10": {"on_each_member's_sign": {"agree": 3, "disagree": 0}, "on_each_pair's_order": {"agree": 2, "disagree": 0, "too_close_to_tell": 1}, "mean_difference": 3.27, "mean_absolute_difference_as_percent_of_the_mean_size": 2.6, "mean_absolute_difference_in_changes_between_members_as_percent_of_their_mean_size": 29.6}, "HSE06 against r²SCAN+rVV10": {"on_each_member's_sign": {"agree": 3, "disagree": 0}, "on_each_pair's_order": {"agree": 3, "disagree": 0}, "mean_difference": 33.0, "mean_absolute_difference_as_percent_of_the_mean_size": 25.9, "mean_absolute_difference_in_changes_between_members_as_percent_of_their_mean_size": 18.9}, "LDA against r²SCAN+rVV10": {"on_each_member's_sign": {"agree": 2, "disagree": 0}, "on_each_pair's_order": {"agree": 1, "disagree": 0}, "mean_difference": 0.55, "mean_absolute_difference_as_percent_of_the_mean_size": 0.8, "mean_absolute_difference_in_changes_between_members_as_percent_of_their_mean_size": 20.4}}}, {"quantity": "the barrier on the lowest free path found, in meV per formula unit", "methods_and_checks": ["DFT, from structures that the learned potential PET-MAD proposed. Each semilocal functional has its own relaxations, and any other method is a single point on those of r²SCAN+rVV10. A barrier is its top over the starting state, so it leaves out the larger climb from any lower structure on the way. On a free path the rows of atoms needn't reverse in step, so its barrier depends on the cell's size. The main method is r²SCAN+rVV10. The other methods have only the saddle that is highest in the main one. Barriers have no measured values. The nearest checks against measurements follow, for r²SCAN+rVV10. The steepest slope of a uniform reversal's energy against its polarisation, on the route where it's least, against the coercive fields along c of (111) HfO2 films with Ce, Y or Zr: 7.7 times as large on 5 values (mark 50%). This missed our marks. Films switch by nuclei and moving walls."], "members": [{"member": "n = 0 (Zr32O64)", "note": "Its rows are in step at its top.", "r²SCAN+rVV10": 42.2, "r²SCAN": 40.8, "PBEsol": 41.6, "LDA": 38.3, "HSE06": 40.9}, {"member": "n = 1 (Zr30YGaO63)", "note": "Its rows are in step at its top.", "r²SCAN+rVV10": 23.1, "r²SCAN": 22.9, "PBEsol": 23.4, "LDA": 20.7, "HSE06": 23.0}, {"member": "n = 2 (Zr28Y2Ga2O62)", "note": "The polar phase isn't kept in LDA. Not every route had a reversed state to search towards.", "r²SCAN+rVV10": 59.7, "r²SCAN": 61.6, "PBEsol": 57.1, "HSE06": 66.4}], "agreement": {"margin": 2.0, "all methods": {"on_each_member's_sign": {"agree": 3, "disagree": 0}, "on_each_pair's_order": {"agree": 3, "disagree": 0}}, "r²SCAN against r²SCAN+rVV10": {"on_each_member's_sign": {"agree": 3, "disagree": 0}, "on_each_pair's_order": {"agree": 3, "disagree": 0}, "mean_difference": 0.1, "mean_absolute_difference_as_percent_of_the_mean_size": 2.8, "mean_absolute_difference_in_changes_between_members_as_percent_of_their_mean_size": 9.0}, "PBEsol against r²SCAN+rVV10": {"on_each_member's_sign": {"agree": 3, "disagree": 0}, "on_each_pair's_order": {"agree": 3, "disagree": 0}, "mean_difference": -0.967, "mean_absolute_difference_as_percent_of_the_mean_size": 2.8, "mean_absolute_difference_in_changes_between_members_as_percent_of_their_mean_size": 7.9}, "HSE06 against r²SCAN+rVV10": {"on_each_member's_sign": {"agree": 3, "disagree": 0}, "on_each_pair's_order": {"agree": 3, "disagree": 0}, "mean_difference": 1.77, "mean_absolute_difference_as_percent_of_the_mean_size": 6.5, "mean_absolute_difference_in_changes_between_members_as_percent_of_their_mean_size": 21.9}, "LDA against r²SCAN+rVV10": {"on_each_member's_sign": {"agree": 2, "disagree": 0}, "on_each_pair's_order": {"agree": 1, "disagree": 0}, "mean_difference": -3.15, "mean_absolute_difference_as_percent_of_the_mean_size": 9.6, "mean_absolute_difference_in_changes_between_members_as_percent_of_their_mean_size": 7.9}}}, {"quantity": "the polarisation that reverses by the tetragonal structure, in μC/cm²", "methods_and_checks": ["DFT, from structures that the learned potential PET-MAD proposed. Each semilocal functional has its own relaxations, and any other method is a single point on those of r²SCAN+rVV10. The nearest checks against measurements follow, for r²SCAN+rVV10. The polarisation by the tetragonal route, against spontaneous ones inferred from Y-doped HfO2 films: 12% off on 3 values (mark 20%). This met our marks. That polarisation, against √3 times the remanent one of (111) HfO2 films with Ce, Y or Zr: 2.1 times as large on 5 values (mark 20%); the changes are 46% off; 2 of 2 go the right way. This missed our marks. A remanent value counts only the part of a film that is polar and switches."], "members": [{"member": "n = 0 (Zr32O64)", "r²SCAN+rVV10": 53.7, "r²SCAN": 51.7, "PBEsol": 54.5, "LDA": 56.4}, {"member": "n = 1 (Zr30YGaO63)", "r²SCAN+rVV10": 42.0, "r²SCAN": 40.6, "PBEsol": 43.6, "LDA": 43.9}, {"member": "n = 2 (Zr28Y2Ga2O62)", "note": "No value, as the reversed state relaxed to a structure nearer to the tetragonal phase."}], "agreement": {"margin": 0.3, "all methods": {"on_each_member's_sign": {"agree": 2, "disagree": 0}, "on_each_pair's_order": {"agree": 1, "disagree": 0}}, "r²SCAN against r²SCAN+rVV10": {"on_each_member's_sign": {"agree": 2, "disagree": 0}, "on_each_pair's_order": {"agree": 1, "disagree": 0}, "mean_difference": -1.7, "mean_absolute_difference_as_percent_of_the_mean_size": 3.6, "mean_absolute_difference_in_changes_between_members_as_percent_of_their_mean_size": 5.1}, "PBEsol against r²SCAN+rVV10": {"on_each_member's_sign": {"agree": 2, "disagree": 0}, "on_each_pair's_order": {"agree": 1, "disagree": 0}, "mean_difference": 1.2, "mean_absolute_difference_as_percent_of_the_mean_size": 2.5, "mean_absolute_difference_in_changes_between_members_as_percent_of_their_mean_size": 6.8}, "LDA against r²SCAN+rVV10": {"on_each_member's_sign": {"agree": 2, "disagree": 0}, "on_each_pair's_order": {"agree": 1, "disagree": 0}, "mean_difference": 2.3, "mean_absolute_difference_as_percent_of_the_mean_size": 4.8, "mean_absolute_difference_in_changes_between_members_as_percent_of_their_mean_size": 6.8}}}, {"quantity": "the polarisation that reverses across the cation planes, in μC/cm²", "methods_and_checks": ["DFT, from structures that the learned potential PET-MAD proposed. Each semilocal functional has its own relaxations, and any other method is a single point on those of r²SCAN+rVV10. The nearest checks against measurements follow, for r²SCAN+rVV10. The polarisation by the tetragonal route, against spontaneous ones inferred from Y-doped HfO2 films: 12% off on 3 values (mark 20%). This met our marks. That polarisation, against √3 times the remanent one of (111) HfO2 films with Ce, Y or Zr: 2.1 times as large on 5 values (mark 20%); the changes are 46% off; 2 of 2 go the right way. This missed our marks. A remanent value counts only the part of a film that is polar and switches."], "members": [{"member": "n = 0 (Zr32O64)", "r²SCAN+rVV10": 66.5, "r²SCAN": 67.8, "PBEsol": 66.2, "LDA": 66.1}, {"member": "n = 1 (Zr30YGaO63)", "r²SCAN+rVV10": 68.0, "r²SCAN": 69.2, "PBEsol": 67.5, "LDA": 67.9}, {"member": "n = 2 (Zr28Y2Ga2O62)", "note": "The polar phase isn't kept in LDA.", "r²SCAN+rVV10": 77.5, "r²SCAN": 78.9, "PBEsol": 77.1}], "agreement": {"margin": 0.3, "all methods": {"on_each_member's_sign": {"agree": 3, "disagree": 0}, "on_each_pair's_order": {"agree": 3, "disagree": 0}}, "r²SCAN against r²SCAN+rVV10": {"on_each_member's_sign": {"agree": 3, "disagree": 0}, "on_each_pair's_order": {"agree": 3, "disagree": 0}, "mean_difference": 1.3, "mean_absolute_difference_as_percent_of_the_mean_size": 1.8, "mean_absolute_difference_in_changes_between_members_as_percent_of_their_mean_size": 1.8}, "PBEsol against r²SCAN+rVV10": {"on_each_member's_sign": {"agree": 3, "disagree": 0}, "on_each_pair's_order": {"agree": 3, "disagree": 0}, "mean_difference": -0.4, "mean_absolute_difference_as_percent_of_the_mean_size": 0.6, "mean_absolute_difference_in_changes_between_members_as_percent_of_their_mean_size": 1.8}, "LDA against r²SCAN+rVV10": {"on_each_member's_sign": {"agree": 2, "disagree": 0}, "on_each_pair's_order": {"agree": 1, "disagree": 0}, "mean_difference": -0.25, "mean_absolute_difference_as_percent_of_the_mean_size": 0.4, "mean_absolute_difference_in_changes_between_members_as_percent_of_their_mean_size": 20.0}}}]}